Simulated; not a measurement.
{"formula": "Mg4Au3Bi", "space_group": "R-3m", "property": "optical response and colour of a metal", "method": {"name": "r²SCAN", "program": "dft", "known_error": "In our tests on 21 metals, its reflectance near 633 nm missed the measured one by 4 percentage points in the median, but by 19 to 28 in copper, TiN and AuAl₂, and in an earlier test by 38 in VN."}, "notes": ["The spectrum is that of independent particles, without local fields or spin–orbit coupling. The free electrons' damping isn't calculated, but taken as 0.1 eV. The transitions between bands are smeared by 0.1 eV, and their lifetimes, which would smooth peaks and dips, are left out.", "A reflectance is a flat surface's at normal incidence, and the colour is that of its mirror reflection in daylight. They and ε are means over polarisations. The film is free-standing and has that mean ε, and the sunlight is AM1.5G. The sphere is far smaller than the wavelength, and a value for a range is a mean over photon energy.", "r²SCAN puts the filled d bands of Au too high, so any transitions from them begin too low, in a true metal by some tenths of an eV.", "The lowest plasmon is taken as the first energy at which ε₁ rises through zero with an ε₂ under 2, or under 5 if that zero is sharp. The strongest peak of energy loss can lie far higher. Over 8 eV ε₁ often grazes zero, so the plasmon can be many eV wide, and another zero could have counted. Its energy hasn't been tested against measurement."], "structure": {"cell": {"a": 4.651, "c": 25.762}, "sites": [["Mg", "6c", 0, 0, 0.1096], ["Mg", "6c", 0, 0, 0.3722], ["Au", "3a", 0, 0, 0], ["Au", "6c", 0, 0, 0.2662], ["Bi", "3b", 0, 0, 0.5]], "relaxed_in": "r²SCAN", "starting_structure": "a calculated one from the Alexandria database"}, "values": {"unscreened_plasma_energy_of_free_electrons_eV": 6.18, "polarisation_of_plasmon_and_onset": "none, as they are those of the mean ε", "lowest_plasmon_eV": 10.53, "interband_onset_eV": null, "reflectance_percent": {"450 nm": 70, "550 nm": 73, "633 nm": 76, "650 nm": 77}, "permittivity_at_633_nm": {"ε1": -20, "ε2": 17}, "interband_ε2": {"0.5 eV": 71, "0.75 eV": 69, "1 eV": 56, "1.25 eV": 42, "1.5 eV": 27, "2 eV": 16, "3 eV": 7.3, "5 eV": 3.8}, "plasmonic_quality_−ε1/ε2_at_633_nm": 1.2, "colour_CIELAB": {"L*": 89, "a*": 1, "b*": 3, "C*": 3}, "sunlight_absorbed_by_an_opaque_piece_percent": 24, "daylight_through_a_10_nm_film_percent": 24, "width_of_hyperbolic_range_eV": 0.0, "absorption_of_a_small_sphere_in_water_um2_per_um3": {"400 to 700 nm": 16, "700 to 1350 nm": 2.7}, "mean_interband_ε2_from_800_to_2500_nm": 53}, "ground_state": {"method": "r²SCAN", "program": "dft", "energy_above_hull_meV_per_atom": 69, "magnetic_order": "none"}, "notes_on_the_results": {"notes": ["The free electrons' plasma energy is 6.18 eV (6.1 across c and 6.3 along c). With the transitions between bands, the lowest plasmon lies at 10.53 eV, where the mean ε₁ rises through zero and ε₂, with the free electrons' part, is 1.2.", "The mean ε₂ of the transitions between bands is already over 1 at 0.3 eV, the lowest energy that is looked at, so no onset is given. A clear window, in which it stays under 1 just above the plasmon, is looked for only where the plasmon lies under 5 eV.", "At 633 nm, depending on the polarisation, it reflects 75% across c and 79% along c, a contrast of 4 points.", "The absorption of a small sphere of it in water has no strong, clear peak between 0.5 and 5 eV, but rises to 140 μm² per μm³ by 5 eV. The sphere's plasmon needs ε₁ near −3.5 and a small ε₂."]}, "run_times": {"this_property": ["r²SCAN single point with independent-particle optics (8 atoms, 400 k-points, 105 bands, k·p interpolation between the k-points): 1.7 min on 4 vCPUs (Intel Xeon)."]}}